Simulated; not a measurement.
{"material": "amorphous SiO₂/largely crystalline HfO₂ with an oxide layer of 75% Sc and 25% Ba", "family": "dipole layers between amorphous silica and largely crystalline hafnia", "design": {"dopant": "Ba", "codopant": "Sc", "share": 75}, "added_cations_1e14_per_cm2": {"Ba": 1.81, "Sc": 5.44}, "method": "Learned potentials made this structure. NEP89 quenched the two films, and PET-MAD relaxed them, and then, with every mass set to 25 u, melted the middle of the stack at 5000 K, held it at 3200 K for 4.5 ps, cooled it to 1400 K in 9 ps and then to 100 K, and relaxed it. r²SCAN at 500 eV (PAW, Γ point, dipole correction) then relaxed it for up to 12 steps, towards 0.12 eV/Å. Atoms tagged 0 stayed where the potentials put them, and those tagged 2 moved as one body. The undoped stacks' and crystalline oxides' values were calculated beforehand in the DFT code, with the same PAW files. A threshold shift is the vacuum step of a blank, which is the same stack with a layer of HfO₂, less this stack's.", "check_against_measurements": "This method missed its check: for six elements, differences between mean shifts were 0.32 V off, where 0.25 was allowed and predicting no change gives 0.44. That supports a large change's direction, and not its size. The other quantities are unchecked. No measured shift was compared for Ba. Measured with Sc alone, in other stacks: −0.05 V for a whole film of its oxide, with fixed charge taken out (Adachi et al., ECS Transactions 11(4), 157, 2007).", "limits": "There is no silicon channel, gate metal or fixed charge, and the layer was put at the interface by hand. The potentials have no explicit long-range electrostatics. PET-MAD's energies favour large dipoles more than r²SCAN's do, so it probably exaggerates differences between layers. The slab's free faces can set its gap. The melt's height is fixed by an assumed volume for each oxide, which the added thickness mostly repeats.", "note": "This is one small glass. Its step scatters from glass to glass by 0.6 to 1.2 V, depending on the layer, so only the mean of many is a prediction. A state's shares are as the DFT code divides it among the atoms, and another division would give other shares.", "zero_of_the_shifts": "The blank only adds HfO₂ to HfO₂, which should shift nothing, yet its vacuum step lies 0.26 ± 0.05 V from that of the stack with no layer, for an unknown cause. So the zero of these shifts is unsure by about that much, and those from the blank were mostly more negative than the measured ones.", "threshold_shift_of_all_cells_V": {"mean": -0.555, "standard_error": 0.081, "cells": 128, "mean_from_the_stack_with_no_layer": -0.291}, "r2SCAN": {"vacuum_step_hafnia_less_silica_eV": -0.885, "slab_gap_eV": 4.144, "highest_filled_state_shares": {"O": 0.95, "Si": 0.0, "Hf": 0.04, "Ba": 0.0, "Sc": 0.01}, "lowest_empty_state_shares": {"O": 0.4, "Si": 0.0, "Hf": 0.52, "Ba": 0.04, "Sc": 0.04}, "threshold_shift_V": -1.042, "largest_force_left_eV_per_angstrom": 0.057, "dopants": {"Ba": {"effective_coordination_number": 5.47, "oxygen_bond_angstrom": 2.641, "share_of_its_oxygens_on_Si": 0.09, "share_of_its_oxygens_on_Hf": 0.82}, "Sc": {"effective_coordination_number": 4.8, "oxygen_bond_angstrom": 2.061, "share_of_its_oxygens_on_Si": 0.42, "share_of_its_oxygens_on_Hf": 0.58}}, "Si_O_Si_bridges": 43, "oxygens_on_one_Si": 10, "O_O_bonds": 0}, "structure_from_the_learned_potentials": {"cell_angstrom": [10.5, 10.5, 29.0], "elements": "O O O O Si O O Si Si Si O O Si O O O O Si Si O O O O O Si Si O Si O O O O O Si Si Si O Si Si Si Si O O O O O O Si O O O O O O O O O O Si Si Si O O Si O O Si O O O Si O O O O O Hf O O Hf O O O O Hf O O O O O O O Hf O Hf O Hf O O Hf O O Hf Hf Hf Hf O Hf Hf O O Hf O O Hf O O O O O O Hf Hf O Hf O O O O O Hf Hf Hf O O Hf O Hf O O Hf O O O O Ba O Sc Ba O O Sc Sc Sc Sc O O O O O O O Sc", "tags": "1011010000011000100100010110010101111111100011011001010111101110100100012111122221221221111122111222111211122112121221212111211212122222122112221111111111111111111", "positions_angstrom": [[2.72, 6.867, 10.163], [8.428, 9.501, 7.419], [1.146, 2.454, 9.688], [1.485, 6.124, 12.885], [6.46, 1.243, 5.942], [7.658, 7.001, 11.872], [7.334, 5.438, 5.66], [0.918, 10.482, 6.457], [5.293, 10.36, 8.187], [8.407, 6.592, 6.118], [3.147, 2.494, 6.026], [9.511, 5.143, 12.765], [6.796, 8.077, 11.054], [2.041, 4.934, 5.996], [6.105, 4.55, 7.909], [6.341, 0.931, 7.535], [5.274, 10.397, 9.804], [0.314, 2.493, 8.269], [7.405, 8.448, 8.114], [2.901, 9.642, 12.8], [0.814, 1.424, 7.179], [8.409, 8.034, 5.287], [5.873, 8.886, 7.726], [4.724, 5.232, 10.109], [0.693, 5.272, 6.864], [6.367, 0.28, 10.95], [4.276, 3.483, 12.352], [3.574, 0.929, 6.071], [9.287, 2.164, 8.662], [5.024, 2.754, 9.758], [3.861, 0.274, 7.546], [2.078, 9.846, 10.163], [2.281, 0.068, 5.559], [0.756, 9.472, 9.29], [2.412, 5.765, 16.661], [0.495, 5.2, 12.057], [3.992, 6.49, 12.486], [1.2, 6.642, 9.623], [9.097, 1.221, 9.945], [7.898, 5.672, 12.749], [2.41, 0.09, 11.574], [7.872, 6.982, 7.61], [10.147, 10.115, 5.508], [5.003, 0.852, 5.273], [6.67, 9.492, 11.893], [0.349, 7.998, 9.769], [0.218, 3.897, 7.528], [4.579, 2.354, 11.266], [5.912, 1.558, 11.841], [9.927, 5.966, 6.092], [1.153, 6.205, 8.091], [3.45, 1.249, 11.188], [7.592, 0.254, 5.282], [0.514, 9.756, 17.956], [3.555, 4.084, 8.036], [7.619, 0.735, 10.095], [5.378, 1.421, 14.465], [7.004, 4.432, 12.374], [0.647, 2.33, 11.266], [6.264, 4.364, 6.278], [4.158, 6.535, 10.864], [10.078, 10.458, 9.755], [0.362, 5.572, 10.496], [4.898, 4.13, 8.95], [1.146, 1.0, 12.041], [6.743, 2.852, 5.828], [3.355, 4.049, 6.411], [1.06, 3.668, 12.056], [0.94, 9.397, 7.661], [4.732, 4.597, 5.722], [8.635, 9.6, 5.81], [7.604, 8.442, 9.708], [4.513, 9.438, 21.912], [3.092, 4.305, 16.837], [2.148, 3.431, 14.49], [5.98, 5.31, 17.812], [9.805, 4.004, 18.02], [7.282, 0.692, 23.672], [1.984, 9.436, 21.706], [0.742, 2.438, 23.294], [7.281, 7.694, 23.683], [0.625, 4.256, 19.578], [7.281, 4.187, 23.678], [4.838, 4.192, 23.72], [4.353, 0.687, 18.367], [4.838, 7.686, 23.723], [4.517, 2.44, 21.907], [8.177, 7.558, 19.995], [5.923, 0.52, 19.638], [3.231, 6.684, 17.741], [3.152, 4.224, 19.966], [7.524, 3.435, 15.02], [5.987, 2.439, 23.301], [9.76, 9.438, 21.915], [6.548, 5.488, 15.86], [5.881, 7.988, 18.8], [7.01, 2.388, 19.559], [4.84, 0.691, 23.723], [7.233, 5.947, 21.723], [5.985, 9.438, 23.304], [10.41, 3.384, 16.031], [3.087, 7.656, 20.164], [9.804, 0.67, 18.622], [0.736, 5.939, 23.297], [1.799, 2.466, 19.665], [1.794, 9.349, 19.563], [8.401, 0.718, 20.142], [3.399, 7.688, 22.192], [5.981, 5.939, 23.304], [0.948, 5.679, 17.411], [6.077, 7.351, 16.028], [8.646, 7.69, 22.205], [8.508, 2.351, 18.112], [7.231, 9.44, 21.719], [6.9, 5.838, 19.592], [4.516, 5.94, 21.904], [10.094, 4.192, 23.725], [5.699, 2.369, 17.97], [2.035, 7.692, 23.67], [8.389, 4.474, 19.645], [9.762, 5.942, 21.911], [1.893, 6.11, 19.567], [7.15, 9.329, 19.574], [3.179, 0.732, 20.094], [3.402, 4.19, 22.189], [0.659, 0.7, 20.074], [8.629, 5.249, 16.792], [1.988, 2.441, 21.706], [5.88, 4.091, 20.008], [2.035, 4.185, 23.663], [1.883, 2.655, 16.232], [3.404, 0.689, 22.189], [8.65, 4.191, 22.204], [10.095, 0.69, 23.723], [9.764, 2.442, 21.911], [0.74, 9.436, 23.296], [2.519, 6.262, 15.148], [8.652, 0.69, 22.201], [2.035, 0.686, 23.66], [3.726, 8.59, 15.188], [4.621, 8.223, 17.077], [1.986, 5.945, 21.71], [10.093, 7.687, 23.727], [7.237, 2.444, 21.717], [9.531, 2.126, 11.231], [7.285, 0.992, 15.976], [0.559, 2.235, 18.011], [3.236, 4.731, 13.679], [9.646, 7.736, 17.354], [0.637, 7.608, 19.486], [5.092, 4.683, 14.728], [3.955, 0.092, 14.812], [5.987, 3.191, 13.643], [9.192, 4.412, 14.934], [2.831, 7.709, 13.648], [2.492, 0.9, 15.72], [5.19, 10.205, 16.737], [5.305, 7.649, 10.621], [3.278, 9.457, 18.197], [3.108, 2.268, 18.084], [7.896, 6.058, 14.341], [8.253, 9.844, 17.971], [4.51, 3.959, 18.403]]}, "structure_after_r2SCAN": {"cell_angstrom": [10.5, 10.5, 29.0], "elements": "O O O O Si O O Si Si Si O O Si O O O O Si Si O O O O O Si Si O Si O O O O O Si Si Si O Si Si Si Si O O O O O O Si O O O O O O O O O O Si Si Si O O Si O O Si O O O Si O O O O O Hf O O Hf O O O O Hf O O O O O O O Hf O Hf O Hf O O Hf O O Hf Hf Hf Hf O Hf Hf O O Hf O O Hf O O O O O O Hf Hf O Hf O O O O O Hf Hf Hf O O Hf O Hf O O Hf O O O O Ba O Sc Ba O O Sc Sc Sc Sc O O O O O O O Sc", "tags": "1011010000011000100100010110010101111111100011011001010111101110100100012111122221221221111122111222111211122112121221212111211212122222122112221111111111111111111", "positions_angstrom": [[2.599, 6.778, 10.199], [8.428, 9.501, 7.419], [1.16, 2.518, 9.689], [0.894, 6.478, 12.774], [6.46, 1.243, 5.942], [7.503, 6.859, 11.896], [7.334, 5.438, 5.66], [0.918, 10.482, 6.457], [5.293, 10.36, 8.187], [8.407, 6.592, 6.118], [3.147, 2.494, 6.026], [9.283, 4.899, 12.639], [6.672, 7.97, 11.088], [2.041, 4.934, 5.996], [6.105, 4.55, 7.909], [6.341, 0.931, 7.535], [5.325, 10.349, 9.789], [0.314, 2.493, 8.269], [7.405, 8.448, 8.114], [2.727, 9.505, 12.811], [0.814, 1.424, 7.179], [8.409, 8.034, 5.287], [5.873, 8.886, 7.726], [4.708, 5.22, 10.107], [0.693, 5.272, 6.864], [6.404, 0.201, 10.945], [4.174, 3.306, 12.276], [3.574, 0.929, 6.071], [9.287, 2.164, 8.662], [4.994, 2.713, 9.707], [3.861, 0.274, 7.546], [2.035, 9.764, 10.182], [2.281, 0.068, 5.559], [0.729, 9.438, 9.286], [2.134, 5.413, 16.557], [0.245, 5.26, 12.0], [3.658, 6.169, 12.5], [1.088, 6.602, 9.628], [9.129, 1.234, 9.964], [7.698, 5.476, 12.718], [2.377, 0.014, 11.585], [7.872, 6.982, 7.61], [10.147, 10.115, 5.508], [5.003, 0.852, 5.273], [6.654, 9.412, 11.892], [0.256, 7.974, 9.734], [0.218, 3.897, 7.528], [4.56, 2.225, 11.188], [5.935, 1.504, 11.789], [9.927, 5.966, 6.092], [1.153, 6.205, 8.091], [3.54, 1.022, 11.147], [7.592, 0.254, 5.282], [0.29, 9.362, 17.883], [3.555, 4.084, 8.036], [7.682, 0.668, 10.142], [5.165, 1.114, 14.376], [6.757, 4.279, 12.347], [0.688, 2.418, 11.279], [6.264, 4.364, 6.278], [4.008, 6.411, 10.93], [10.103, 10.474, 9.753], [0.18, 5.513, 10.407], [4.898, 4.13, 8.95], [1.225, 1.086, 12.018], [6.743, 2.852, 5.828], [3.355, 4.049, 6.411], [1.048, 3.802, 12.082], [0.94, 9.397, 7.661], [4.732, 4.597, 5.722], [8.635, 9.6, 5.81], [7.465, 8.324, 9.722], [4.252, 9.041, 21.826], [2.847, 3.968, 16.732], [2.188, 2.857, 14.376], [5.754, 4.957, 17.744], [9.587, 3.599, 17.924], [7.021, 0.295, 23.586], [1.723, 9.04, 21.62], [0.481, 2.042, 23.208], [7.02, 7.298, 23.597], [0.371, 3.845, 19.487], [7.02, 3.79, 23.592], [4.577, 3.796, 23.634], [4.099, 0.323, 18.256], [4.577, 7.29, 23.637], [4.256, 2.044, 21.821], [7.924, 7.165, 19.908], [5.675, 0.137, 19.516], [2.986, 6.352, 17.582], [2.901, 3.851, 19.882], [7.415, 3.053, 14.896], [5.726, 2.042, 23.214], [9.499, 9.041, 21.829], [6.392, 5.176, 15.834], [5.624, 7.632, 18.715], [6.772, 2.0, 19.463], [4.579, 0.294, 23.637], [6.972, 5.55, 21.637], [5.724, 9.041, 23.218], [10.303, 3.104, 15.904], [2.844, 7.251, 20.067], [9.574, 0.275, 18.547], [0.475, 5.542, 23.21], [1.556, 2.075, 19.579], [1.564, 8.958, 19.479], [8.152, 0.336, 20.052], [3.138, 7.292, 22.106], [5.72, 5.543, 23.218], [0.704, 5.323, 17.367], [5.888, 7.019, 15.968], [8.385, 7.294, 22.119], [8.279, 1.958, 18.013], [6.97, 9.043, 21.633], [6.673, 5.444, 19.529], [4.255, 5.544, 21.818], [9.833, 3.796, 23.639], [5.47, 2.004, 17.874], [1.774, 7.295, 23.584], [8.142, 4.065, 19.551], [9.501, 5.546, 21.825], [1.642, 5.724, 19.485], [6.894, 8.944, 19.485], [2.933, 0.356, 19.993], [3.141, 3.793, 22.102], [0.408, 0.313, 20.004], [8.411, 4.857, 16.712], [1.727, 2.045, 21.62], [5.631, 3.699, 19.926], [1.774, 3.789, 23.577], [1.722, 2.264, 16.149], [3.142, 0.292, 22.103], [8.388, 3.794, 22.117], [9.834, 0.294, 23.637], [9.503, 2.046, 21.825], [0.479, 9.04, 23.21], [2.159, 5.826, 15.0], [8.391, 0.293, 22.114], [1.774, 0.29, 23.574], [3.454, 8.22, 15.138], [4.38, 7.867, 16.991], [1.724, 5.548, 21.624], [9.832, 7.29, 23.641], [6.976, 2.048, 21.631], [9.576, 2.153, 11.238], [7.064, 0.628, 15.928], [0.32, 1.832, 17.904], [3.168, 4.34, 13.737], [9.411, 7.347, 17.303], [0.39, 7.221, 19.428], [4.952, 4.317, 14.746], [3.757, -0.25, 14.765], [5.87, 2.865, 13.602], [9.028, 4.098, 14.831], [2.494, 7.458, 13.587], [2.323, 0.455, 15.813], [4.958, 9.843, 16.633], [5.116, 7.602, 10.858], [3.063, 9.072, 18.135], [2.884, 1.936, 18.014], [7.756, 5.783, 14.327], [8.021, 9.45, 17.892], [4.279, 3.598, 18.323]]}, "run_times": ["melt and quench of 2 cells with the learned potential PET-MAD, 64 runs (163 atoms): 2,089 to 5,390 s each on 4 vCPUs (AMD EPYC, Intel Xeon).", "r²SCAN relaxation, 128 runs (163 atoms): 116 to 1,160 s each on 16 vCPUs (AMD EPYC, Intel Xeon).", "HSE06 single point, 4 runs (163 atoms): 442 to 1,558 s each on 16 vCPUs (AMD EPYC, Intel Xeon)."]}